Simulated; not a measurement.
{"formula": "YNiRhGe2", "space_group": "I-4m2", "property": "band gap", "method": {"name": "HSE06, without phonons or spin–orbit coupling", "program": "dft", "known_error": "In our tests HSE06 closed several narrow gaps, of up to 0.3 eV, and an optical one of 0.75 eV. A zero can also be false where the real crystal has a lower symmetry."}, "notes": ["An atomic sphere holds only a third to three quarters of a 4d or 5d ion's spin."], "caution": "The crystal's structure or ground state is in some doubt; see the notes after the results.", "values": {"band_gap_eV": 0.0, "sizes_of_the_largest_moments_within_atomic_spheres_μB": {"Ni": 0.7, "Rh": 0.24}}, "structure": {"cell": {"a": 4.05, "c": 10.209}, "sites": [["Y", "2a", 0, 0, 0], ["Ni", "2c", 0, 0.5, 0.25], ["Rh", "2d", 0, 0.5, 0.75], ["Ge", "4e", 0, 0, 0.3775]], "relaxed_in": "r²SCAN", "starting_structure": "a calculated one from the Open Quantum Materials Database"}, "ground_state": {"method": "r²SCAN", "program": "dft", "energy_above_hull_meV_per_atom": 42, "band_gap_eV": 0.0, "magnetic_order": "antiferromagnetic", "kind_of_order_is_decided_in_this_method": false}, "notes_on_the_results": {"notes": ["The remaining notes are on the crystal's structure and ground state.", "The magnetic order is undecided, since the lowest states are too close to rank with confidence. DFT often gives a metal weak moments that the real one lacks, so this one's may not be real."]}, "run_times": {"this_property": ["HSE06 single point with band energies (10 atoms, 147 k-points, bands at 11 k-points, spin-polarised): 1.8 min on 16 vCPUs (AMD EPYC).", "HSE06 single point (10 atoms, 147 k-points, spin-polarised): 47 s on 16 vCPUs (AMD EPYC).", "Together these used 42 vCPU-minutes."]}}